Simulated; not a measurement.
{"material": "amorphous SiO₂/largely crystalline HfO₂ with an oxide layer of 50% Dy and 50% Li", "family": "dipole layers between amorphous silica and largely crystalline hafnia", "design": {"dopant": "Li", "codopant": "Dy", "share": 50}, "added_cations_1e14_per_cm2": {"Dy": 3.63, "Li": 3.63}, "method": "Learned potentials made this structure. NEP89 quenched the two films, and PET-MAD relaxed them, and then, with every mass set to 25 u, melted the middle of the stack at 5000 K, held it at 3200 K for 4.5 ps, cooled it to 1400 K in 9 ps and then to 100 K, and relaxed it. r²SCAN in our DFT code at 500 eV (PAW, Γ point, dipole correction) then relaxed it for up to 12 steps, towards 0.12 eV/Å. Atoms tagged 0 stayed where the potentials put them, and those tagged 2 moved as one body. The undoped stacks' and crystalline oxides' values were calculated beforehand in our DFT code, with the same PAW files. A threshold shift is the vacuum step of a blank, which is the same stack with a layer of HfO₂, less this stack's. The learned potential is poor for open 4f shells, so it melted Y in place of Dy, and only the DFT relaxation tells the two apart. There Dy is trivalent, with its 4f electrons held in the core, so their levels are left out of the gap.", "check_against_measurements": "This method missed its check: for six elements, differences between mean shifts were 0.32 V off, where 0.25 was allowed and predicting no change gives 0.44. That supports a large change's direction, and not its size. The other quantities are unchecked. Measured with Dy alone, in other stacks: about −0.25 V from a 1 nm cap, of which an unknown share reached the interface (Van Elshocht et al., Journal of Vacuum Science and Technology B 27, 209, 2009). No measured shift was compared for Li.", "limits": "There is no silicon channel, gate metal or fixed charge, and the layer was put at the interface by hand. The potentials have no explicit long-range electrostatics. PET-MAD's energies favour large dipoles more than r²SCAN's do, so it probably exaggerates differences between layers. The slab's free faces can set its gap. The melt's height is fixed by an assumed volume for each oxide, which the added thickness mostly repeats.", "note": "This is one small glass. Its step scatters from glass to glass by 0.6 to 1.2 V, depending on the layer, so only the mean of many is a prediction. A state's shares are as our DFT code divides it among the atoms, and another division would give other shares.", "caution": "Some of these results are doubtful; see the notes after them.", "zero_of_the_shifts": "The blank only adds HfO₂ to HfO₂, which should shift nothing, yet its vacuum step lies 0.26 ± 0.05 V from that of the stack with no layer, for an unknown cause. So the zero of these shifts is unsure by about that much, and those from the blank were mostly more negative than the measured ones.", "threshold_shift_of_all_cells_V": {"mean": -0.614, "standard_error": 0.071, "cells": 128, "mean_from_the_stack_with_no_layer": -0.349}, "r2SCAN": {"vacuum_step_hafnia_less_silica_eV": -1.083, "slab_gap_eV": 4.071, "highest_filled_state_shares": {"O": 0.93, "Si": 0.0, "Hf": 0.06, "Li": 0.0, "Dy": 0.0}, "lowest_empty_state_shares": {"O": 0.52, "Si": 0.09, "Hf": 0.35, "Li": 0.01, "Dy": 0.03}, "threshold_shift_V": 0.056, "largest_force_left_eV_per_angstrom": 4.323, "dopants": {"Dy": {"effective_coordination_number": 4.49, "oxygen_bond_angstrom": 2.242, "share_of_its_oxygens_on_Si": 0.5, "share_of_its_oxygens_on_Hf": 0.61}, "Li": {"effective_coordination_number": 3.47, "oxygen_bond_angstrom": 1.975, "share_of_its_oxygens_on_Si": 0.31, "share_of_its_oxygens_on_Hf": 0.85}}, "Si_O_Si_bridges": 40, "oxygens_on_one_Si": 15, "O_O_bonds": 0}, "structure_from_the_learned_potentials": {"cell_angstrom": [10.5, 10.5, 28.0], "elements": "O Si O Si O O O O O O Si O Si O O O O Si O Si O O O Si O O Si O O O O Si Si Si O O Si O Si O O O O O O O Si Si Si O Si O Si Si O Si O O O O Si O Si Si O O O O O O Si O O Hf O O O O O O O Hf O O Hf O O Hf Hf Hf Hf O O O O O Hf O O O O O Hf O Hf Hf Hf O Hf O Hf Hf O O O Hf O Hf Hf O O O O Hf O O O O O O Hf O O Hf O O Hf O O Hf Hf O O O O O Li O O Li Dy Dy Li O O Dy Li O Dy O", "tags": "1000110001011011010110111001100111110001110011100010011110000100000001001121121222111222111222112121122121211221121121122122122221122211211222111111111111111111", "positions_angstrom": [[1.285, 3.149, 10.121], [8.499, 0.38, 6.263], [6.005, 5.307, 7.855], [9.253, 5.872, 6.798], [4.103, 7.914, 18.76], [3.462, 3.175, 11.708], [2.183, 1.842, 8.044], [8.112, 10.235, 7.706], [0.698, 2.908, 6.124], [6.335, 9.217, 9.49], [9.8, 2.844, 6.971], [8.387, 2.581, 10.743], [0.999, 1.823, 9.196], [5.594, 0.103, 7.237], [4.767, 5.333, 12.539], [7.636, 1.489, 14.477], [1.512, 9.627, 7.712], [6.41, 8.212, 10.806], [10.091, 1.973, 8.307], [8.622, 6.631, 9.666], [4.524, 4.331, 9.745], [7.318, 10.379, 5.251], [4.839, 8.08, 11.2], [4.69, 4.211, 11.389], [7.192, 8.339, 12.222], [7.854, 5.862, 5.966], [1.434, 7.113, 5.949], [2.724, 6.204, 14.118], [2.72, 8.426, 9.661], [1.994, 0.681, 5.683], [9.397, 4.352, 7.337], [2.973, 7.069, 15.467], [1.806, 6.122, 12.762], [1.82, 3.264, 11.65], [9.561, 7.476, 10.658], [2.548, 9.15, 12.161], [5.011, 2.874, 6.048], [5.503, 6.865, 5.748], [4.252, 7.87, 5.756], [8.63, 5.031, 10.074], [10.13, 10.015, 17.138], [1.015, 0.507, 10.056], [9.069, 6.907, 8.062], [4.816, 9.271, 5.04], [2.668, 6.611, 11.47], [4.179, 8.128, 15.399], [7.688, 1.101, 10.795], [2.5, 8.381, 8.104], [2.096, 2.129, 6.439], [8.59, 2.023, 6.241], [3.242, 8.091, 11.178], [5.71, 4.23, 5.467], [5.738, 3.947, 8.732], [7.513, 3.857, 10.291], [6.764, 1.159, 9.418], [6.298, 1.434, 13.564], [1.358, 4.619, 12.405], [1.685, 7.072, 7.568], [0.053, 6.23, 5.83], [9.991, 10.393, 5.957], [1.025, 9.971, 6.182], [6.352, 3.889, 11.518], [6.66, 10.376, 8.419], [6.28, 5.552, 6.254], [3.852, 8.416, 7.223], [5.303, 1.534, 5.166], [3.381, 3.003, 6.014], [5.571, 2.79, 7.593], [1.128, 8.597, 5.354], [6.723, 4.204, 15.833], [5.718, 0.02, 5.614], [2.946, 6.941, 5.263], [0.051, 9.932, 13.387], [0.75, 1.099, 14.086], [6.369, 9.2, 21.14], [6.361, 5.908, 17.753], [5.921, 2.788, 18.566], [6.367, 3.953, 21.142], [4.047, 3.003, 16.451], [8.12, 3.627, 22.952], [8.119, 8.878, 22.953], [4.617, 5.067, 21.435], [2.954, 0.245, 17.151], [1.179, 0.088, 19.356], [6.399, 0.924, 18.56], [9.868, 9.201, 21.137], [1.126, 1.184, 22.9], [8.118, 10.316, 21.427], [9.808, 0.824, 18.591], [2.864, 9.595, 18.659], [6.286, 4.755, 13.774], [9.871, 1.226, 20.946], [4.62, 1.184, 22.899], [2.865, 3.954, 21.142], [3.155, 6.028, 16.742], [8.14, 4.98, 13.301], [4.62, 10.314, 21.428], [4.739, 10.368, 19.332], [1.116, 3.624, 22.96], [10.214, 2.192, 15.343], [5.277, 0.259, 14.142], [6.368, 6.477, 20.95], [2.868, 7.73, 22.532], [9.582, 6.759, 17.823], [2.868, 2.478, 22.527], [5.222, 4.22, 17.517], [9.869, 2.48, 22.528], [1.141, 5.266, 19.276], [8.42, 2.716, 15.856], [1.114, 8.878, 22.954], [1.118, 5.065, 21.434], [9.868, 4.58, 18.459], [0.11, 2.662, 18.537], [2.871, 1.231, 20.94], [5.738, 0.308, 16.778], [2.8, 6.348, 18.698], [4.614, 3.625, 22.956], [7.797, 6.222, 16.352], [10.422, 8.148, 16.64], [9.871, 3.95, 21.141], [8.111, 1.188, 22.897], [5.512, 2.819, 13.819], [1.124, 6.437, 22.904], [1.117, 10.317, 21.427], [7.151, 8.181, 17.009], [2.873, 6.48, 20.948], [2.867, 9.205, 21.145], [9.868, 6.476, 20.95], [8.12, 6.436, 22.905], [6.61, 6.638, 14.735], [4.101, 1.16, 15.814], [6.366, 1.227, 20.941], [4.62, 8.874, 22.953], [6.369, 7.728, 22.532], [4.286, 5.043, 19.182], [8.255, 4.857, 19.404], [9.869, 7.733, 22.529], [9.152, 4.545, 16.576], [8.203, 1.718, 17.544], [6.366, 2.479, 22.525], [8.12, 5.066, 21.432], [4.618, 6.434, 22.909], [9.141, 7.494, 15.229], [1.504, 8.009, 18.39], [2.626, 0.757, 14.51], [8.065, 10.383, 19.324], [10.373, 7.456, 19.436], [1.136, 2.078, 12.481], [0.541, 7.093, 12.964], [3.6, 10.449, 13.053], [6.129, 8.83, 15.177], [8.837, 6.988, 12.999], [1.923, 2.099, 19.308], [7.053, 6.924, 10.023], [6.606, 1.046, 12.028], [6.23, 7.704, 18.9], [1.378, 8.632, 13.733], [1.598, 7.96, 15.608], [0.118, 9.489, 11.195], [8.755, 10.447, 10.87]]}, "structure_after_r2SCAN": {"cell_angstrom": [10.5, 10.5, 28.0], "elements": "O Si O Si O O O O O O Si O Si O O O O Si O Si O O O Si O O Si O O O O Si Si Si O O Si O Si O O O O O O O Si Si Si O Si O Si Si O Si O O O O Si O Si Si O O O O O O Si O O Hf O O O O O O O Hf O O Hf O O Hf Hf Hf Hf O O O O O Hf O O O O O Hf O Hf Hf Hf O Hf O Hf Hf O O O Hf O Hf Hf O O O O Hf O O O O O O Hf O O Hf O O Hf O O Hf Hf O O O O O Li O O Li Dy Dy Li O O Dy Li O Dy O", "tags": "1000110001011011010110111001100111110001110011100010011110000100000001001121121222111222111222112121122121211221121121122122122221122211211222111111111111111111", "positions_angstrom": [[1.205, 3.097, 10.144], [8.499, 0.38, 6.263], [6.005, 5.307, 7.855], [9.253, 5.872, 6.798], [4.064, 7.632, 18.391], [3.46, 3.138, 11.694], [2.183, 1.842, 8.044], [8.112, 10.235, 7.706], [0.698, 2.908, 6.124], [6.347, 9.196, 9.471], [9.8, 2.844, 6.971], [8.581, 2.474, 10.819], [1.012, 1.807, 9.151], [5.594, 0.103, 7.237], [5.158, 5.229, 12.001], [7.411, 1.417, 14.381], [1.512, 9.627, 7.712], [6.439, 8.186, 10.755], [10.091, 1.973, 8.307], [8.745, 6.629, 9.627], [4.304, 4.151, 9.506], [7.318, 10.379, 5.251], [4.87, 7.897, 11.077], [4.653, 4.026, 11.072], [7.146, 8.429, 12.208], [7.854, 5.862, 5.966], [1.434, 7.113, 5.949], [2.864, 5.808, 13.903], [2.629, 8.373, 9.688], [1.994, 0.681, 5.683], [9.397, 4.352, 7.337], [3.142, 6.744, 15.203], [1.835, 5.921, 12.626], [1.809, 3.102, 11.638], [9.641, 7.486, 10.645], [2.61, 8.922, 12.169], [5.011, 2.874, 6.048], [5.503, 6.865, 5.748], [4.252, 7.87, 5.756], [8.881, 5.007, 9.894], [10.181, 9.803, 16.754], [1.216, 0.5, 10.013], [9.069, 6.907, 8.062], [4.816, 9.271, 5.04], [2.742, 6.375, 11.347], [4.415, 7.715, 14.993], [7.875, 0.986, 10.64], [2.5, 8.381, 8.104], [2.096, 2.129, 6.439], [8.59, 2.023, 6.241], [3.27, 7.903, 11.126], [5.71, 4.23, 5.467], [5.738, 3.947, 8.732], [8.14, 4.06, 10.824], [6.82, 1.172, 9.38], [6.272, 1.369, 13.235], [1.253, 4.448, 12.338], [1.685, 7.072, 7.568], [0.053, 6.23, 5.83], [9.991, 10.393, 5.957], [1.025, 9.971, 6.182], [6.5, 3.845, 10.154], [6.66, 10.376, 8.419], [6.28, 5.552, 6.254], [3.852, 8.416, 7.223], [5.303, 1.534, 5.166], [3.381, 3.003, 6.014], [5.571, 2.79, 7.593], [1.128, 8.597, 5.354], [6.738, 4.047, 15.404], [5.718, 0.02, 5.614], [2.946, 6.941, 5.263], [-0.015, 9.718, 13.207], [0.689, 0.827, 14.023], [6.347, 8.87, 20.789], [6.369, 5.714, 17.403], [5.702, 2.466, 17.977], [6.344, 3.623, 20.791], [4.081, 2.941, 15.775], [8.097, 3.297, 22.602], [8.096, 8.548, 22.602], [4.594, 4.737, 21.084], [2.973, 0.434, 17.282], [1.104, -0.291, 19.034], [6.361, 0.666, 18.274], [9.845, 8.871, 20.786], [1.103, 0.855, 22.549], [8.095, 9.986, 21.076], [9.777, 0.501, 18.317], [2.858, 9.339, 18.429], [6.392, 4.771, 13.506], [9.848, 0.896, 20.595], [4.597, 0.855, 22.548], [2.843, 3.624, 20.791], [3.366, 5.69, 16.465], [8.011, 4.981, 12.315], [4.597, 9.985, 21.077], [4.794, 9.967, 19.006], [1.094, 3.295, 22.609], [10.037, 1.964, 15.089], [5.087, 0.395, 13.837], [6.346, 6.147, 20.599], [2.845, 7.401, 22.181], [9.523, 6.592, 17.544], [2.845, 2.148, 22.176], [5.145, 4.108, 17.09], [9.846, 2.15, 22.177], [1.128, 4.974, 18.923], [8.317, 2.512, 15.751], [1.091, 8.548, 22.603], [1.096, 4.735, 21.084], [9.879, 4.225, 18.216], [0.103, 2.328, 18.191], [2.848, 0.901, 20.589], [5.675, -0.029, 16.46], [2.793, 6.052, 18.419], [4.591, 3.295, 22.605], [7.926, 6.102, 16.176], [10.588, 7.925, 16.434], [9.849, 3.62, 20.79], [8.088, 0.858, 22.546], [5.853, 2.898, 12.86], [1.102, 6.107, 22.553], [1.094, 9.987, 21.076], [7.193, 8.016, 16.702], [2.85, 6.151, 20.597], [2.844, 8.875, 20.794], [9.845, 6.147, 20.599], [8.097, 6.107, 22.554], [6.935, 6.484, 14.381], [4.036, 1.014, 15.685], [6.344, 0.897, 20.59], [4.597, 8.544, 22.602], [6.346, 7.399, 22.181], [4.269, 4.735, 18.827], [8.208, 4.501, 19.041], [9.846, 7.403, 22.178], [9.139, 4.312, 16.345], [8.138, 1.461, 17.388], [6.344, 2.15, 22.174], [8.098, 4.737, 21.082], [4.596, 6.104, 22.558], [9.318, 7.273, 15.015], [1.486, 7.714, 18.092], [2.496, 0.326, 14.573], [8.02, 10.014, 18.974], [10.299, 7.218, 19.163], [1.301, 1.867, 12.51], [0.643, 6.945, 12.871], [3.462, 10.394, 12.932], [6.216, 8.801, 14.928], [8.937, 7.186, 12.831], [2.003, 1.625, 18.682], [7.195, 6.901, 10.045], [6.854, 0.696, 11.872], [6.193, 7.558, 18.613], [1.472, 8.505, 13.628], [1.812, 7.669, 15.419], [0.334, 9.435, 11.023], [8.97, 10.358, 10.535]]}, "notes_on_the_results": {"known_limit": "Where our DFT code holds a lanthanide's 4f shell in the core, it uses pslibrary's PAW files with an added f projector. That projector was set by agreement with VASP, so a repeat in VASP isn't wholly independent. "}, "run_times": ["melt and quench of 2 cells with the learned potential PET-MAD, 64 runs (160 atoms): 2,082 to 7,195 s each on 4 vCPUs (AMD EPYC, Intel Xeon).", "r²SCAN relaxation in our DFT code, 128 runs (160 atoms): 103 to 866 s each on 16 vCPUs (AMD EPYC, Intel Xeon).", "HSE06 single point in our DFT code, 4 runs (160 atoms): 633 to 886 s each on 16 vCPUs (AMD EPYC, Intel Xeon)."]}